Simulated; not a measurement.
{"formula": "ScAlCl6", "space_group": "C2", "property": "band gap", "method": {"name": "HSE06, without phonons or spin–orbit coupling, but for the values that name the coupling", "program": "dft"}, "notes": ["HSE06's band edges were sought on its k-mesh, at points where the ground state's bands lie at or near their edges, and where its own levels pointed to a narrower gap. So a place that symmetry doesn't fix is usually taken from those bands, and is only rough.", "Coordinates of k are in the reciprocal axes of the conventional cell."], "structure": {"cell": {"a": 6.158, "b": 10.659, "c": 6.173, "beta": 109.11}, "sites": [["Sc", "2a", 0, 0, 0], ["Al", "2a", 0, 0.3327, 0], ["Cl", "4c", 0.2193, 0.1758, 0.2354], ["Cl", "4c", 0.2323, 0.3389, 0.7695], ["Cl", "4c", 0.2396, 0.4837, 0.2331]], "relaxed_in": "r²SCAN+rVV10", "starting_structure": "a calculated one from the Open Quantum Materials Database"}, "values": {"band_gap_eV": 5.21, "gap_type": "indirect", "valence_top_at": "zone-boundary point k = (0, 1, 0)", "conduction_bottom_at": "near k = (0.67, 0, −0.52)", "least_direct_gap_eV": 5.34, "least_direct_gap_at": "near k = (0.18, 1, −0.17)", "band_gap_with_spin_orbit_eV": 5.2}, "ground_state": {"method": "r²SCAN+rVV10", "program": "dft", "energy_above_hull_meV_per_atom": 12, "band_gap_eV": 4.13, "magnetic_order": "none"}, "notes_on_the_results": {"notes": ["The gap with spin–orbit coupling is HSE06's, less the 0.01 eV that the coupling takes from the gap in r²SCAN on this structure."], "on_the_method": {"known_error": "In our tests on ten ionic halides to which it gave 4 to 6 eV, HSE06 was 1.1 to 2.6 eV narrower than the measured band gap."}}, "run_times": {"this_property": ["HSE06 single point with band energies (8 atoms, 3×3×3 k-mesh, bands at 8 k-points): 18 s on 16 vCPUs (Intel Xeon).", "r²SCAN single point, 2 runs (8 atoms): 7 s (60 k-points) and 16 s (6×6×6 k-mesh) on 4 vCPUs (Intel Xeon).", "r²SCAN single point with band energies, 2 runs (8 atoms, 60 k-points): 15 s (bands at 38 k-points) and 17 s (bands at 85 k-points) on 4 vCPUs (Intel Xeon).", "r²SCAN+SOC single point with band energies (8 atoms, 60 k-points, with a search for the band edges over many further k-points): 22 s on 16 vCPUs (AMD EPYC).", "Together these used 14 vCPU-minutes.", "Of these, the runs added for a study of the band edges with spin–orbit coupling (methods run: r²SCAN, r²SCAN+SOC) used 9.5 vCPU-minutes.", "A calculation may also rest on runs that weren't added for it."]}}